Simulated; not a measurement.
{"formula": "NbPd2Pt2", "space_group": "C2/m", "property": "orbital make-up of the electronic states", "method": {"name": "r²SCAN, with Löwdin's projections of the states", "program": "our DFT code", "known_error": "In our tests on 61 crystals, our DFT code and VASP agreed within 0.05 eV on a centre and 1 point on a share nine times in ten, but another choice of orbitals often changes a share by 10 to 60% of itself, and typically moves a centre by 0.1 eV, or by 0.3 for an early metal's d and 0.7 for a metal's p."}, "notes": ["Our DFT code projects the states on free atoms' orbitals, made orthogonal by Löwdin's method, and our own script averages over energy, so counts and shares are approximate.", "A shell's centre is the mean energy of the middle 80% of its filled states, over all its element's atoms, and its marks are the means around their 10% and 90% points. Its count includes its share of the bonds, so a formally empty shell has one too.", "Energies are from the Fermi level, and states are counted down to −12 eV, or −17 for Nb 4d. A shell may have gaps between its marks, so its centre is a mean and needn't be a level. Weight in a distant band can pull a mark far out, and the centre too.", "Densities of states are of both spins, and are converged to about 5%, except beside narrow peaks and in dips. Those at the Fermi level are averaged over about 0.1 eV, so beside a steep edge they take in its tail.", "The rest of the states lies in shells that aren't named, such as most elements' outer s, or in no orbital, as between the atoms. Most metals' empty p shells aren't projected on, so their neighbours' counts and shares take in part of that weight.", "These states are calculated without spin–orbit coupling, which would split Pt 5d."], "values": {"filled_shells": {"Nb 4d": {"electrons_per_atom": 4.0, "centre_eV": -3.04, "lower_mark_eV": -5.7, "upper_mark_eV": -0.3}, "Pd 4d": {"electrons_per_atom": 9.2, "centre_eV": -3.06, "lower_mark_eV": -5.3, "upper_mark_eV": -1.0}, "Pt 5d": {"electrons_per_atom": 8.9, "centre_eV": -3.41, "lower_mark_eV": -5.5, "upper_mark_eV": -0.9}}, "states_at_the_fermi_level_per_eV_per_atom": 0.71, "mean_states_per_eV_per_atom_in_ranges_from_the_fermi_level": {"−1.5 to 0 eV": 1.02, "−0.3 to 0 eV": 0.94, "0 to 0.3 eV": 0.63, "0 to 1.5 eV": 0.42}, "shares_at_the_fermi_level_percent": {"Pt 5d": 28, "Pd 4d": 26, "Nb 4d": 26, "the rest": 21}, "states_at_the_fermi_level_per_eV_per_atom_of_its_element": {"Nb 4d": 0.91, "Pd 4d": 0.46, "Pt 5d": 0.49}}, "structure": {"cell": {"a": 8.856, "b": 3.907, "c": 6.242, "beta": 134.44}, "sites": [["Nb", "2a", 0, 0, 0], ["Pd", "4i", 0.2007, 0, 0.599], ["Pt", "4i", 0.3997, 0, 0.1944]], "relaxed_in": "r²SCAN", "starting_structure": "a calculated one from the Alexandria database"}, "ground_state": {"method": "r²SCAN", "program": "our DFT code", "energy_above_hull_meV_per_atom": 65, "magnetic_order": "none"}, "notes_on_the_results": {"notes": ["Within 1.5 eV of the Fermi level the density of states, per eV and atom and averaged over about 0.1 eV, is highest (1.34) at −0.35 eV. Within 1.5 eV of the Fermi level it is lowest (0.20) at +1.10 eV."]}, "run_times": {"this_property": ["Our DFT code, r²SCAN single point with density of states (5 atoms, 11×11×11 k-mesh, 20×20×20 k-mesh for the density of states): 26 s on 16 vCPUs (AMD EPYC)."]}}